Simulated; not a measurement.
{"formula": "Rb2LiGdBr6", "space_group": "Fm-3m", "property": "relaxed structure and formation energy", "method": {"name": "r²SCAN+rVV10", "program": "dft"}, "notes": ["A learned potential took the relaxation's first steps, and DFT finished it. No distortion of lower symmetry was looked for, except any that an order of spins or orbitals brings, so the crystal may be unstable against one.", "The hull is built from a list of measured and predicted phases of these elements, in the same method. Most of those were relaxed by a learned potential and then loosely by DFT, which in a few left the potential's cell as it was.", "Our list of phases has no other structure of this formula, so none was compared.", "The gap of a halide in r²SCAN+rVV10 is typically 25 to 35% too narrow, by our tests.", "r²SCAN+rVV10 can choose the wrong magnetic order, or give one to a crystal that really has none."], "caution": "Some of these results are doubtful; see the notes after them.", "structure": {"cell": {"a": 10.906}, "sites": [["Rb", "8c", 0.25, 0.25, 0.25], ["Li", "4a", 0, 0, 0], ["Gd", "4b", 0.5, 0.5, 0.5], ["Br", "24e", 0.2446, 0, 0]], "relaxed_in": "r²SCAN+rVV10", "before_relaxation": {"source": "a calculated one from the Open Quantum Materials Database", "space_group": "Fm-3m", "cell": {"a": 11.104}, "sites": [["Rb", "8c", 0.25, 0.25, 0.25], ["Li", "4a", 0, 0, 0], ["Gd", "4b", 0.5, 0.5, 0.5], ["Br", "24e", 0.247, 0, 0]]}}, "values": {"formation_energy_eV_per_atom": -2.016, "energy_above_hull_meV_per_atom": 24, "cohesive_energy_eV_per_atom": 3.66, "band_gap_eV": 3.46, "gap_is_direct": true, "least_direct_gap_eV": 3.46, "density_g_per_cm3": 4.17, "volume_Å3_per_atom": 32.43, "magnetic_order": "ferromagnetic", "kind_of_order_is_decided_in_this_method": false, "net_moment_μB_per_formula_unit": 7.0, "dimensions_of_bonding": 3, "is_polar": false, "nearest_neighbours_Å": {"Li–Br": 2.67, "Gd–Br": 2.79, "Rb–Br": 3.86}, "neighbours": {"Rb": "12 Br at 3.86 Å [RbBr₁₂ cuboctahedron]", "Li": "6 Br at 2.67 Å [LiBr₆ octahedron]", "Gd": "6 Br at 2.79 Å [GdBr₆ octahedron]", "Br": "1 Li at 2.67 Å, 1 Gd at 2.79 Å and 4 Rb at 3.86 Å"}, "lowest_mixture_of_other_formulas": [{"formula": "Rb2GdBr5", "space_group": "Pnma", "share_of_atoms": 0.8, "formation_energy_eV_per_atom": -2.115, "structure_is_by_analogy": true}, {"formula": "LiBr", "space_group": "Fm-3m", "share_of_atoms": 0.2, "formation_energy_eV_per_atom": -1.736, "structure_is_from": "the Materials Project"}], "energy_above_that_mixture_meV_per_atom": 24}, "notes_on_the_results": {"notes": ["Another state ties with parallel spins, which are shown by convention.", "Through its 6 Br, Li shares corners with 6 Gd. Through its 6 Br, Gd shares corners with 6 Li. That count leaves out Rb.", "The formation energy is relative to bcc Rb, bcc Li, ferromagnetic hcp Gd and solid Br₂.", "The relaxed crystal is itself among the listed phases, one built by analogy with a form of Rb₂LiYBr₆.", "The magnetic order is undecided, since the lowest states are too close to rank with confidence. The spins lie 7.7 Å or more apart and hardly couple, so they would be paramagnetic at all but the lowest temperatures.", "The band gap is direct, at Γ. Both edges of the gap belong to the minority spin."], "on_the_method": {"known_error": "On compounds with a large volume per atom in our tests, it missed measured formation enthalpies by 0.06 eV per atom and volumes by 1.7% on average. Its competing phases and elements may have used any of our builds. Put on one zero, their energies agreed within 0.13 meV per atom in nine of ten, but about one magnetic run in fifty ended in another state."}}, "run_times": {"relaxation_and_ground_state": ["The learned potential PET-OMat, first guess at the structure, which DFT may not use (10 atoms): 8 s on 4 vCPUs (AMD EPYC).", "r²SCAN+rVV10 single point, 5 runs (spin-polarised): from 10 s (10 atoms, 3×3×3 k-mesh, light settings) to 17 s (20 atoms, 16 k-points, light settings) on 4 vCPUs, summing to 67 s.", "r²SCAN+rVV10 relaxation (10 atoms, 3×3×3 k-mesh, spin-polarised, 6 steps): 23 s on 4 vCPUs (Intel Xeon).", "r²SCAN+rVV10 relaxation, 3 runs (spin-polarised, 2 steps): from 6 s (10 atoms, 128 k-points) to 12 s (20 atoms, 64 k-points) on 16 vCPUs, summing to 27 s.", "r²SCAN+rVV10 single point with band energies (10 atoms, 128 k-points, bands at 20 k-points, spin-polarised): 7 s on 16 vCPUs (AMD EPYC).", "r²SCAN+rVV10 single point with band energies (10 atoms, 128 k-points, bands at 2 k-points, spin-polarised): 22 s on 4 vCPUs (Intel Xeon).", "Together these used 17 vCPU-minutes."]}}